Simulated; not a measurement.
{"formula": "BaRu2Ge2B", "space_group": "P4/mmm", "property": "electric field gradients and quadrupole couplings", "method": {"name": "r²SCAN", "program": "dft", "known_error": "In our tests on 74 crystals, 83 quadrupole couplings of various elements lay typically 10% from the measured ones, and within 25% four times in five, though small ones can be far off."}, "notes": ["The gradients are for atoms at rest. Vzz is the tensor's principal value of largest size. A coupling is the size of eQVzz/h, for the isotope's tabulated quadrupole moment Q (Stone, IAEA, INDC(NDS)-0833, 2021)."], "caution": "Some of these results are doubtful; see the notes after them.", "structure": {"cell": {"a": 4.174, "c": 6.377}, "sites": [["Ba", "1a", 0, 0, 0], ["Ru", "2e", 0, 0.5, 0.5], ["Ge", "2h", 0.5, 0.5, 0.2684], ["B", "1b", 0, 0, 0.5]], "relaxed_in": "r²SCAN", "starting_structure": "a calculated one from the Alexandria database"}, "values": {"sites": {"Ba": {"Vzz_1e21_V_per_m2": -8.52, "asymmetry": 0.0, "isotope": "137Ba", "quadrupole_coupling_size_MHz": 48.6, "highest_NQR_line_MHz": 24.3}, "Ru": {"Vzz_1e21_V_per_m2": -3.75, "asymmetry": 0.87, "isotope": "101Ru", "quadrupole_coupling_size_MHz": 41.7, "highest_NQR_line_MHz": 11.3}, "Ge": {"Vzz_1e21_V_per_m2": 0.99, "asymmetry": 0.0, "isotope": "73Ge", "quadrupole_coupling_size_MHz": 4.67, "highest_NQR_line_MHz": 0.778}, "B": {"Vzz_1e21_V_per_m2": 1.89, "asymmetry": 0.0, "Vzz_axis": "along c", "isotope": "11B", "quadrupole_coupling_size_MHz": 1.85, "highest_NQR_line_MHz": 0.927}}}, "ground_state": {"method": "r²SCAN", "program": "dft", "energy_above_hull_meV_per_atom": 58, "magnetic_order": "none"}, "notes_on_the_results": {"notes": ["By Löwdin's projections, B's p orbital along the axis of Vzz holds 0.59 electrons, and the two across it 0.85 each on average. These counts move charge from anions to cations, so they compare only between sites with like neighbours, and to about 0.03 electron. In our tests such counts followed large changes of a gradient, but not always those of about 10%.", "At Ba, Ru and Ge, a coarser mesh of k-points may change the gradient by up to a quarter, or by 0.04 × 10²¹ V/m² where it is small.", "Where the asymmetry is near 1, Vzz's sign and axis say little."]}, "run_times": {"this_property": ["r²SCAN single point with electric field gradients (6 atoms, 3,528 k-points): 13 s on 16 vCPUs (AMD EPYC).", "r²SCAN single point with electric field gradients (6 atoms, 1,690 k-points): 19 s on 4 vCPUs (AMD EPYC).", "r²SCAN single point (6 atoms, 810 k-points): 14 s on 4 vCPUs (AMD EPYC).", "Together these used 5.7 vCPU-minutes."]}}